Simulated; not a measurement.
{"series": "A molecule breaks one of its bonds on a bare surface (the etchant: SF₆)", "what_changes": "the surface and its site", "about": "These values are gathered from the members' own records, and the series may have further members that aren't given here. A pair of members is compared in the methods that have both. The methods disagree on it if two put it in opposite orders, each by more than any stated margin, and it's otherwise too close to tell if one is within that margin. Signs are counted likewise. A percentage is null where the mean size is within the margin. Agreement between methods doesn't show that they're right.", "quantities": [{"quantity": "the barrier from the lowest earlier minimum on the surface to the saddle, in eV", "methods_and_checks": ["Plane-wave PAW DFT on slabs in VASP 6.6.1, with no zero-point terms. A learned potential proposed the structures, r²SCAN+rVV10 converged them, and any other method is a single point on those. This sort of step hasn't been checked against measurements. Where 17 saddles from the same search were set against experiments, mostly for small molecules on silicon and metals, r²SCAN+rVV10's energy from the gas was off by 0.38 eV on average (70% of their mean size), and too low in 16. These checks, and any counts of repeated searches, are from calculations in our DFT code, another code. The quickest 26 of 28 steps that were searched afresh in both codes had the same sort of outcome, though in one a search found only a part of the path. Their r²SCAN+rVV10 barriers and other energies differed by a mean 0.018 eV (under 2%), and by at most 0.05 eV but for two reaction energies (0.13 and 0.28 eV), whose searches probably found different products. The other 2 weren't compared. RPBE has no dispersion term, so can put a state that dispersion binds, as it does a large adsorbed molecule, far too high. The methods' agreement is therefore also counted without it."], "members": [{"member": "a free monolayer of MoS₂, with one top S in 16 missing", "r²SCAN+rVV10": 0.91, "rev-vdW-DF2": 0.53, "RPBE": 1.02}, {"member": "bare AlN(10-10)", "note": "Its own record lists a doubt. The lowest product is bonded to its own periodic image, in a chain along the surface. Its path leads to 3 F (each on 1 Al) + SF₃ (on 1 N), in a form 2.68 eV above the lowest product found in r²SCAN+rVV10 (one with other fragments). The barrier to that one wasn't calculated.", "r²SCAN+rVV10": 0.14, "HSE06-D3(BJ)": 0.48, "rev-vdW-DF2": -0.05, "RPBE": 0.11}, {"member": "bare Cu₂O(111)", "note": "Its own record lists a doubt. One of its states has no gap, and so no true spin state.", "r²SCAN+rVV10": 0.25, "HSE06-D3(BJ)": 0.99, "rev-vdW-DF2": -0.02, "RPBE": 0.03}, {"member": "bare GaAs(110)", "note": "Its value was withheld."}, {"member": "bare GaN(10-10)", "note": "Its value was withheld."}, {"member": "bare InAs(110)", "note": "Its own record lists a doubt.", "r²SCAN+rVV10": 0.79, "rev-vdW-DF2": 0.26, "RPBE": 0.38}, {"member": "bare Si₀.₅Ge₀.₅(100), with buckled dimers (p(2×2))", "note": "Its own record lists a doubt.", "r²SCAN+rVV10": 0.43, "HSE06-D3(BJ)": 0.74, "rev-vdW-DF2": 0.22, "RPBE": 0.33}, {"member": "bare amorphous Al₂O₃", "note": "Its own record lists a doubt.", "r²SCAN+rVV10": 1.36, "HSE06-D3(BJ)": 1.85, "rev-vdW-DF2": 1.18, "RPBE": 1.04}, {"member": "bare bixbyite In₂O₃(111)", "note": "Its own record lists a doubt.", "HSE06-D3(BJ)": 2.4, "rev-vdW-DF2": 1.72, "RPBE": 1.79}, {"member": "bare diamond(100), with symmetric dimers (2×1)", "note": "Its own record lists a doubt. Its path leads to F (on 1 C) + SF₅ (on 1 C), in a form 0.94 eV above the lowest product found in r²SCAN+rVV10. The barrier to that one wasn't calculated.", "r²SCAN+rVV10": 0.93, "HSE06-D3(BJ)": 1.3, "rev-vdW-DF2": 0.73, "RPBE": 0.84}, {"member": "bare hexagonal La₂O₃(0001)", "note": "No path was found."}, {"member": "bare rutile SnO₂(110)", "note": "Its own record lists a doubt.", "HSE06-D3(BJ)": 2.11, "rev-vdW-DF2": 1.86, "RPBE": 1.87}, {"member": "bare wurtzite ZnO(10-10)", "note": "No path was found."}, {"member": "bare β-Si₃N₄(0001)", "note": "No path was found."}, {"member": "bare β-Si₃N₄(10-10)", "note": "A path with no barrier was found."}]}, {"quantity": "the largest rise on the whole way from the reactants to the products, any desorption included, in eV", "methods_and_checks": ["Plane-wave PAW DFT on slabs in VASP 6.6.1, with no zero-point terms. A learned potential proposed the structures, r²SCAN+rVV10 converged them, and any other method is a single point on those. This sort of step hasn't been checked against measurements. Where 17 saddles from the same search were set against experiments, mostly for small molecules on silicon and metals, r²SCAN+rVV10's energy from the gas was off by 0.38 eV on average (70% of their mean size), and too low in 16. These checks, and any counts of repeated searches, are from calculations in our DFT code, another code. The quickest 26 of 28 steps that were searched afresh in both codes had the same sort of outcome, though in one a search found only a part of the path. Their r²SCAN+rVV10 barriers and other energies differed by a mean 0.018 eV (under 2%), and by at most 0.05 eV but for two reaction energies (0.13 and 0.28 eV), whose searches probably found different products. The other 2 weren't compared. RPBE has no dispersion term, so can put a state that dispersion binds, as it does a large adsorbed molecule, far too high. The methods' agreement is therefore also counted without it."], "members": [{"member": "a free monolayer of MoS₂, with one top S in 16 missing", "r²SCAN+rVV10": 0.91, "rev-vdW-DF2": 0.53, "RPBE": 1.16}, {"member": "bare AlN(10-10)", "note": "Its own record lists a doubt. The lowest product is bonded to its own periodic image, in a chain along the surface. Its path leads to 3 F (each on 1 Al) + SF₃ (on 1 N), in a form 2.68 eV above the lowest product found in r²SCAN+rVV10 (one with other fragments). The barrier to that one wasn't calculated.", "r²SCAN+rVV10": 0.14, "HSE06-D3(BJ)": 0.48, "rev-vdW-DF2": 0.0, "RPBE": 0.33}, {"member": "bare Cu₂O(111)", "note": "Its own record lists a doubt. One of its states has no gap, and so no true spin state.", "r²SCAN+rVV10": 0.25, "HSE06-D3(BJ)": 0.99, "rev-vdW-DF2": 0.0, "RPBE": 0.33}, {"member": "bare GaAs(110)", "note": "Its value was withheld."}, {"member": "bare GaN(10-10)", "note": "Its value was withheld."}, {"member": "bare InAs(110)", "note": "Its own record lists a doubt.", "r²SCAN+rVV10": 0.79, "rev-vdW-DF2": 0.26, "RPBE": 0.54}, {"member": "bare Si₀.₅Ge₀.₅(100), with buckled dimers (p(2×2))", "note": "Its own record lists a doubt.", "r²SCAN+rVV10": 0.43, "HSE06-D3(BJ)": 0.74, "rev-vdW-DF2": 0.22, "RPBE": 0.49}, {"member": "bare amorphous Al₂O₃", "note": "Its own record lists a doubt.", "r²SCAN+rVV10": 1.36, "HSE06-D3(BJ)": 1.85, "rev-vdW-DF2": 1.18, "RPBE": 1.31}, {"member": "bare bixbyite In₂O₃(111)", "note": "Its own record lists a doubt.", "HSE06-D3(BJ)": 2.4, "rev-vdW-DF2": 1.72, "RPBE": 2.01}, {"member": "bare diamond(100), with symmetric dimers (2×1)", "note": "Its own record lists a doubt. Its path leads to F (on 1 C) + SF₅ (on 1 C), in a form 0.94 eV above the lowest product found in r²SCAN+rVV10. The barrier to that one wasn't calculated.", "r²SCAN+rVV10": 0.93, "HSE06-D3(BJ)": 1.3, "rev-vdW-DF2": 0.73, "RPBE": 0.97}, {"member": "bare hexagonal La₂O₃(0001)", "note": "No path was found."}, {"member": "bare rutile SnO₂(110)", "note": "Its own record lists a doubt.", "HSE06-D3(BJ)": 2.11, "rev-vdW-DF2": 1.86, "RPBE": 2.13}, {"member": "bare wurtzite ZnO(10-10)", "note": "No path was found."}, {"member": "bare β-Si₃N₄(0001)", "note": "No path was found."}, {"member": "bare β-Si₃N₄(10-10)", "note": "A path with no barrier was found. The rise from the adsorbed complex is unknown."}]}, {"quantity": "the saddle's energy from the gas, in eV", "methods_and_checks": ["Plane-wave PAW DFT on slabs in VASP 6.6.1, with no zero-point terms. A learned potential proposed the structures, r²SCAN+rVV10 converged them, and any other method is a single point on those. This sort of step hasn't been checked against measurements. Where 17 saddles from the same search were set against experiments, mostly for small molecules on silicon and metals, r²SCAN+rVV10's energy from the gas was off by 0.38 eV on average (70% of their mean size), and too low in 16. These checks, and any counts of repeated searches, are from calculations in our DFT code, another code. The quickest 26 of 28 steps that were searched afresh in both codes had the same sort of outcome, though in one a search found only a part of the path. Their r²SCAN+rVV10 barriers and other energies differed by a mean 0.018 eV (under 2%), and by at most 0.05 eV but for two reaction energies (0.13 and 0.28 eV), whose searches probably found different products. The other 2 weren't compared. RPBE has no dispersion term, so can put a state that dispersion binds, as it does a large adsorbed molecule, far too high. The methods' agreement is therefore also counted without it."], "members": [{"member": "a free monolayer of MoS₂, with one top S in 16 missing", "r²SCAN+rVV10": 0.61, "HSE06-D3(BJ)": 1.0, "rev-vdW-DF2": 0.25, "RPBE": 1.16}, {"member": "bare AlN(10-10)", "note": "Its own record lists a doubt. The lowest product is bonded to its own periodic image, in a chain along the surface. Its path leads to 3 F (each on 1 Al) + SF₃ (on 1 N), in a form 2.68 eV above the lowest product found in r²SCAN+rVV10 (one with other fragments). The barrier to that one wasn't calculated.", "r²SCAN+rVV10": -0.28, "HSE06-D3(BJ)": 0.11, "rev-vdW-DF2": -0.36, "RPBE": 0.33}, {"member": "bare Cu₂O(111)", "note": "Its own record lists a doubt. One of its states has no gap, and so no true spin state.", "r²SCAN+rVV10": -0.12, "HSE06-D3(BJ)": 0.66, "rev-vdW-DF2": -0.24, "RPBE": 0.33}, {"member": "bare GaAs(110)", "note": "Its value was withheld."}, {"member": "bare GaN(10-10)", "note": "Its value was withheld."}, {"member": "bare InAs(110)", "note": "Its own record lists a doubt.", "r²SCAN+rVV10": 0.5, "rev-vdW-DF2": 0.03, "RPBE": 0.54}, {"member": "bare Si₀.₅Ge₀.₅(100), with buckled dimers (p(2×2))", "note": "Its own record lists a doubt.", "r²SCAN+rVV10": 0.15, "HSE06-D3(BJ)": 0.46, "rev-vdW-DF2": -0.02, "RPBE": 0.49}, {"member": "bare amorphous Al₂O₃", "note": "Its own record lists a doubt.", "r²SCAN+rVV10": 0.95, "HSE06-D3(BJ)": 1.47, "rev-vdW-DF2": 0.87, "RPBE": 1.31}, {"member": "bare bixbyite In₂O₃(111)", "note": "Its own record lists a doubt.", "HSE06-D3(BJ)": 2.03, "rev-vdW-DF2": 1.43, "RPBE": 2.01}, {"member": "bare diamond(100), with symmetric dimers (2×1)", "note": "Its own record lists a doubt. Its path leads to F (on 1 C) + SF₅ (on 1 C), in a form 0.94 eV above the lowest product found in r²SCAN+rVV10. The barrier to that one wasn't calculated.", "r²SCAN+rVV10": 0.65, "HSE06-D3(BJ)": 1.09, "rev-vdW-DF2": 0.52, "RPBE": 0.97}, {"member": "bare hexagonal La₂O₃(0001)", "note": "No path was found."}, {"member": "bare rutile SnO₂(110)", "note": "Its own record lists a doubt.", "HSE06-D3(BJ)": 1.67, "rev-vdW-DF2": 1.48, "RPBE": 2.13}, {"member": "bare wurtzite ZnO(10-10)", "note": "No path was found."}, {"member": "bare β-Si₃N₄(0001)", "note": "No path was found."}, {"member": "bare β-Si₃N₄(10-10)", "note": "A path with no barrier was found."}]}, {"quantity": "the adsorption energy, in eV"}, {"quantity": "the reaction energy, in eV"}]}